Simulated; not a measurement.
{"property": "core-level binding energies and their shifts (XPS)", "surface": "bare Ir(111)", "species": "TiI4 (titanium tetraiodide), adsorbed whole. Its Ti is bonded to 4 Ir of the surface; 2 of its I are each bonded to 2 Ir of the surface; 1 of its I is bonded to 1 Ir of the surface; 1 of its I is bonded to 3 Ir of the surface.", "structure_from": "r²SCAN+rVV10 in our DFT code relaxed it, after a search with a learned potential. It's the lowest structure found in which the adsorbate stays whole, but the search also met a lower product of a reaction. In that functional it lies at -4.52 eV from the clean slab and the free adsorbate.", "series": ["Core levels after adsorption of compounds of Ti on bare Ir(111), changing the ligands", "Core levels after adsorption of TiI4 on the close-packed faces of bare metals, changing the metal"], "slab": "The slab was cut from the bulk crystal, with 4 atomic layers. The lowest 2 are held at the bulk's places. Here its cell has 64 Ir, Ti and 4 I in all, on 1.02 nm², which makes 0.98 of the added species per nm².", "definition": "A binding energy is the energy that takes one electron out of that atom's core shell, with the other electrons relaxed and the nuclei held, as in the main line of an X-ray photoelectron spectrum (XPS). It counts from the Fermi level. For a shift from a gas, the clean face's work function is added. A shift is this line less the other, so that a positive one is a higher binding energy. Its initial-state part is the change in the depth of the shell's Kohn–Sham level without a hole, and its final-state part is the rest, which is negative where the hole is better screened. Satellites, multiplets and vibrations are left out.", "method": "Plane-wave PAW DFT in VASP 6.6.1, in r²SCAN, RPBE and PBEsol, all on that one structure, with a cutoff of 450 eV, real-space projectors, Gaussian smearing of 0.15 eV, a shifted 3×3 mesh, and the Coulomb kernel cut off across the vacuum. The PAW files are Ir, Ti_sv and I. Each energy is the difference of two self-consistent total energies, with and without the hole (ΔSCF). The hole is spherical and has no spin, and the rest of the core is frozen. The runs have no spin. The electron goes to the Fermi level. Our own classical correction, for a charge and its mirror image with the calculated dipole, takes out the repulsion of the hole's periodic images. Charges are Bader's, from critic2, and count the hole's own. They're only a rough guide to a shift, since a hole makes its atom's basin swell, and the border between two atoms of one element moves easily. So a species' gain of Bader electrons overstates what the hole draws from the slab, most of all where its atom is bonded to the surface. A bond here is a distance within about 0.4 Å of the sum of two covalent radii.", "scale": "The calculation gives only differences, so each functional is made to match one measured line of each element, which no shift depends on: Ti 2p3/2 at 453.8 eV from the Fermi level in titanium (as given by the X-Ray Data Booklet); I 3d5/2 at 627.56 eV in HI gas (as given by Beach, 1985); Ir 4f7/2 at 60.8 eV from the Fermi level in iridium (as given by the X-Ray Data Booklet).", "known_errors": "Our lab check was on faces of metals, clean and with atoms or small molecules. r²SCAN missed 19 measured shifts of the substrate's own top atoms by 0.07 eV on average, or 20% of their mean size (RPBE by 0.06 eV and PBEsol by 0.06 eV), and by 0.1 at most, and had the right sign in 15 of the 15 of 0.2 eV or more. It missed 34 binding energies by 0.20 eV on average, or 0.05% (RPBE by 0.26 eV and PBEsol by 0.27 eV), and by 0.7 at most. In a change of those from one species or surface to another it missed by 0.29 eV, or 23% of the changes' mean size. That met our own marks. It had no case like this one, with such a species on this sort of substrate, so these values' errors may be larger. A transition metal's own line in a compound is less sure: r²SCAN missed 6 measured shifts of Ti, Cr, Fe and Co between gases by 0.45 eV on average, or 18% (HSE06 by 0.30 eV). The scale of Ti is set in a metallic crystal, and carries over to other materials less well. On such scales r²SCAN's binding energies of gases were off from measurements by -0.1 to +0.1 eV for Sn, -1.2 to -0.3 eV for Ti, -1.1 to -0.3 eV for Cr, +0.3 to +0.4 eV for Fe and +0.2 to +0.9 eV for Co (at most 0.3%), and no other element was tested. A distance between such a line and another element's has that error too, and shifts between like compounds should be surer. On the molecules by which we chose the PAW files, r²SCAN's shifts differed on average from those of all-electron PySCF, whose whole core relaxes, by 0.09 eV for Ti (3%; 3 molecules; 0.10 eV in the final-state part alone) and 0.05 eV for I (1%; 3 molecules; 0.32 eV in the final-state part alone). No all-electron calculation has tested the frozen core of Ir. In tests on Al, Cu or Ru, a line moved by 0.02 eV on average and 0.07 at most with the holes twice as far apart, at the same coverage (6 holes, in PBEsol); by 0.01 eV on average and 0.02 at most with a finer k-mesh (6 holes, in PBEsol); by 0.04 eV on average and 0.14 at most with a cutoff of 600 eV and exact projectors (6 holes, in r²SCAN). At the top of a tall species the holes' distance moved one by 0.11 eV. No thicker slab of a metal was tested. No shift of a surface species from a free molecule was checked against measurements, and such a one also has the error of the face's vacuum level. The lines are for this coverage, and include the field of the species in the other cells. In three PBEsol tests outside metals, a quarter of the coverage moved a line by 0.14 to 0.37 eV, or 14 to 27% of the species' change to the vacuum level. A line also depends on its structure: bonds 0.02 Å shorter moved one molecule's Hf 4f by 0.22 eV.", "doubts_on_the_structure": ["It counts as whole, but has 1 I–Ti bond stretched by over 18%, and so has gone part of the way to a reaction."], "substrate": {"about": "Its own lines are of a hole in a supercell of 64 atoms of the bulk crystal, at the slab's calculated lattice. The scales' crystals have lattices of their own, so even a pure metal's line can differ a little from the one that sets its scale.", "binding_energy_eV": {"Ir 4f7/2": {"r²SCAN": 60.81, "RPBE": 60.81, "PBEsol": 60.81}}, "clean_face's_work_function_eV": {"r²SCAN": 5.56, "RPBE": 5.35, "PBEsol": 5.64}, "work_function_with_the_species_in_r²SCAN_eV": 4.31}, "lines": [{"line": "Ti 2p3/2", "atom": "Ti1", "which_is": "Ti in TiI4, bonded to 4 I, and to 4 Ir of the surface", "atoms_like_it_with_itself": 1, "bond_lengths_ang": {"I": [2.75, 2.82, 2.98, 3.2], "surface Ir": [2.3, 2.56, 3.04, 3.13]}, "height_over_the_clean_face's_outermost_heavy_atom_ang": 2.0, "doubt": "So cases with and without spin compare poorly.", "binding_energy_eV": {"RPBE": 454.47, "PBEsol": 454.46}, "shifts": [{"from": "free TiI4's Ti bonded to 4 I", "eV": {"RPBE": -2.95, "PBEsol": -2.71}, "initial-state_part_in_r²SCAN_eV": -0.44, "final-state_part_in_r²SCAN_eV": -2.61}], "in_r²SCAN": {"bader_charge_without_and_with_the_hole_e": [1.48, 1.12], "species'_gain_of_bader_electrons_with_the_hole": 1.21, "correction_for_the_hole's_images_already_included_eV": 0.0}}, {"line": "I 3d5/2", "atom": "I2", "which_is": "I in TiI4, bonded to Ti, and to 2 Ir of the surface", "atoms_like_it_with_itself": 2, "bond_lengths_ang": {"Ti": [3.2], "surface Ir": [2.72, 2.76]}, "height_over_the_clean_face's_outermost_heavy_atom_ang": 2.4, "binding_energy_eV": {"r²SCAN": 619.66, "RPBE": 619.73, "PBEsol": 619.74}, "shifts": [{"from": "free TiI4's I bonded to Ti", "eV": {"r²SCAN": -0.93, "RPBE": -0.99, "PBEsol": -0.79}, "initial-state_part_in_r²SCAN_eV": 1.65, "final-state_part_in_r²SCAN_eV": -2.58}], "in_r²SCAN": {"bader_charge_without_and_with_the_hole_e": [-0.15, 0.08], "species'_gain_of_bader_electrons_with_the_hole": 0.86, "range_of_the_like_atoms'_initial-state_shifts_from_this_one_eV": [0.0, 0.12], "correction_for_the_hole's_images_already_included_eV": 0.0}}, {"line": "I 3d5/2", "atom": "I3", "which_is": "I in TiI4, bonded to Ti, and to 3 Ir of the surface", "atoms_like_it_with_itself": 1, "bond_lengths_ang": {"Ti": [2.98], "surface Ir": [2.76, 2.79, 3.07]}, "height_over_the_clean_face's_outermost_heavy_atom_ang": 2.4, "binding_energy_eV": {"r²SCAN": 619.83, "RPBE": 619.89, "PBEsol": 619.89}, "shifts": [{"from": "free TiI4's I bonded to Ti", "eV": {"r²SCAN": -0.75, "RPBE": -0.83, "PBEsol": -0.64}, "initial-state_part_in_r²SCAN_eV": 1.86, "final-state_part_in_r²SCAN_eV": -2.61}], "in_r²SCAN": {"bader_charge_without_and_with_the_hole_e": [-0.17, 0.05], "species'_gain_of_bader_electrons_with_the_hole": 0.86, "correction_for_the_hole's_images_already_included_eV": 0.0}}, {"line": "I 3d5/2", "atom": "I4", "which_is": "I in TiI4, bonded to Ti, and to Ir of the surface", "atoms_like_it_with_itself": 1, "bond_lengths_ang": {"Ti": [2.75], "surface Ir": [2.76]}, "height_over_the_clean_face's_outermost_heavy_atom_ang": 2.8, "binding_energy_eV": {"r²SCAN": 619.45, "RPBE": 619.51, "PBEsol": 619.51}, "shifts": [{"from": "free TiI4's I bonded to Ti", "eV": {"r²SCAN": -1.14, "RPBE": -1.21, "PBEsol": -1.02}, "initial-state_part_in_r²SCAN_eV": 1.08, "final-state_part_in_r²SCAN_eV": -2.22}], "in_r²SCAN": {"bader_charge_without_and_with_the_hole_e": [-0.35, 0.02], "species'_gain_of_bader_electrons_with_the_hole": 0.79, "correction_for_the_hole's_images_already_included_eV": -0.01}}, {"line": "Ir 4f7/2", "atom": "Ir5", "which_is": "surface Ir bonded to 9 Ir, and to Ti and I of the species", "atoms_like_it_with_itself": 3, "bond_lengths_ang": {"Ir": "2.69 to 2.79", "species Ti": [2.56], "species I": [2.76]}, "height_over_the_clean_face's_outermost_heavy_atom_ang": 0.1, "binding_energy_eV": {"r²SCAN": 60.49, "RPBE": 60.49, "PBEsol": 60.5}, "shifts": [{"from": "the substrate's own line", "eV": {"r²SCAN": -0.32, "RPBE": -0.32, "PBEsol": -0.31}, "initial-state_part_in_r²SCAN_eV": -0.39, "final-state_part_in_r²SCAN_eV": 0.07}], "in_r²SCAN": {"bader_charge_without_and_with_the_hole_e": [-0.24, -0.36], "range_of_the_like_atoms'_initial-state_shifts_from_this_one_eV": [-0.09, 0.01], "correction_for_the_hole's_images_already_included_eV": 0.0}}, {"line": "Ir 4f7/2", "atom": "Ir6", "which_is": "surface Ir bonded to 9 Ir, and to Ti of the species", "atoms_like_it_with_itself": 1, "bond_lengths_ang": {"Ir": "2.66 to 2.76", "species Ti": [2.3]}, "height_over_the_clean_face's_outermost_heavy_atom_ang": 0.0, "binding_energy_eV": {"r²SCAN": 60.52, "RPBE": 60.53, "PBEsol": 60.52}, "shifts": [{"from": "the substrate's own line", "eV": {"r²SCAN": -0.28, "RPBE": -0.28, "PBEsol": -0.28}, "initial-state_part_in_r²SCAN_eV": -0.48, "final-state_part_in_r²SCAN_eV": 0.2}], "in_r²SCAN": {"bader_charge_without_and_with_the_hole_e": [-0.29, -0.41], "correction_for_the_hole's_images_already_included_eV": 0.0}}, {"line": "Ir 4f7/2", "atom": "Ir7", "which_is": "surface Ir bonded to 9 Ir, and to I of the species", "atoms_like_it_with_itself": 5, "bond_lengths_ang": {"Ir": "2.68 to 2.75", "species I": [2.72]}, "height_over_the_clean_face's_outermost_heavy_atom_ang": 0.0, "binding_energy_eV": {"r²SCAN": 60.47, "RPBE": 60.47, "PBEsol": 60.48}, "shifts": [{"from": "the substrate's own line", "eV": {"r²SCAN": -0.34, "RPBE": -0.33, "PBEsol": -0.32}, "initial-state_part_in_r²SCAN_eV": -0.39, "final-state_part_in_r²SCAN_eV": 0.05}], "in_r²SCAN": {"bader_charge_without_and_with_the_hole_e": [-0.06, -0.21], "range_of_the_like_atoms'_initial-state_shifts_from_this_one_eV": [-0.11, 0.0], "correction_for_the_hole's_images_already_included_eV": 0.0}}], "agreement_of_the_functionals": {"shifts_whose_sign_they_agree_on": 7, "shifts_whose_sign_they_disagree_on": 0, "their_mean_span": "0.14 eV, or 14% of the shifts' mean size"}, "clean_face's_top_atoms'_binding_energies_in_r²SCAN_eV": ["Ir bonded to 9 Ir, 0.0 Å deep: 60.34", "Ir bonded to 12 Ir, 2.2 Å deep: 60.96"], "structure": {"about": "In Å, with z along the outward normal. The atoms with lines are numbered, and the rest of the species and the slab's nearest atoms follow.", "cell_ang": [[10.844, 0.0, 0.0], [-5.422, 9.391, 0.0], [0.0, 0.0, 20.0]], "atoms": ["Ti1 0.00 0.00 0.00", "I2 0.60 3.12 0.39", "I3 -0.52 -2.91 0.41", "I4 -2.51 0.76 0.83", "Ir5 -0.83 -1.47 -1.92", "Ir6 0.56 0.90 -2.03", "Ir7 1.94 3.24 -1.97", "I 2.75 -0.37 0.49", "Ir -0.80 1.67 -4.19", "Ir 0.57 -0.68 -4.19", "Ir 3.26 4.01 -4.17", "Ir 1.94 1.67 -4.21", "Ir -2.16 -3.80 -2.03", "Ir -2.12 -0.68 -4.16", "Ir -3.54 -1.47 -2.04", "Ir 4.64 3.22 -2.02", "Ir 0.57 4.01 -4.19", "Ir 3.31 0.90 -1.99", "Ir -2.19 0.89 -1.90", "Ir -0.81 3.27 -1.98", "Ir 0.56 5.61 -2.03", "Ir 0.57 -3.83 -1.98", "Ir 1.96 -1.48 -1.95", "Ir -0.78 -3.03 -4.21", "Ir -6.18 -1.48 -2.04"]}, "run_times": ["the ground state of a slab in VASP, in PBEsol and then RPBE and then r²SCAN (69 atoms): 1,720 s on 16 vCPUs (Intel Xeon).", "a core hole of a slab in VASP, in PBEsol and then RPBE and then r²SCAN, 7 runs (69 atoms): 2,084 to 2,953 s each on 16 vCPUs (AMD EPYC, Intel Xeon)."]}